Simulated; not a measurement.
{"formula": "Sb2TeSe5", "space_group": "Cmcm", "property": "Bader charges", "method": {"name": "r²SCAN+rVV10, with Bader's analysis of the density", "program": "our DFT code", "known_error": "In our tests on over 100 crystals, our DFT code's and VASP's mean charges of an element differed by 0.01 e in the median, and by about 0.3 e at most, in perchlorates, where our DFT code's match a calculation with all the electrons."}, "notes": ["Sites are numbered by element in the order of the structure's list, and are given only where an element's atoms differ by 0.05 e or more.", "A Bader charge is not an oxidation state: in a salt it's usually smaller, and in an alloy it also counts how the atoms share the space.", "Our own script averages the atoms' charges, and gives any maximum of the density on a bond between two like atoms of a non-metal or metalloid to those atoms.", "Electrons between the atoms, as in an electride, count as an atom's unless the density has a maximum there.", "The values leave out spin–orbit coupling."], "structure": {"cell": {"a": 5.685, "b": 13.475, "c": 13.246}, "sites": [["Sb", "8f", 0, 0.1732, 0.0562], ["Te", "4c", 0, 0.8169, 0.25], ["Se", "4c", 0, 0.2824, 0.25], ["Se", "8f", 0, 0.0515, 0.6132], ["Se", "8f", 0, 0.3344, 0.5568]], "relaxed_in": "r²SCAN+rVV10", "starting_structure": "a calculated one from the Alexandria database"}, "values": {"mean_charges_e": {"Sb": 1.02, "Te": 0.81, "Se": -0.57}, "charges_of_unlike_sites_e": {"Se1": -0.55, "Se2": -0.53, "Se3": -0.63}, "mean_basin_volumes_Å3": {"Sb": 23.2, "Te": 25.2, "Se": 34.3}}, "ground_state": {"method": "r²SCAN+rVV10", "program": "our DFT code", "energy_above_hull_meV_per_atom": 125, "magnetic_order": "none"}, "notes_on_the_results": {"notes": ["The basins leave out 4% of the cell, where the density is under 0.001 electrons per bohr³."]}, "run_times": {"this_property": ["Our DFT code, r²SCAN+rVV10 single point with Bader charges (16 atoms, 180 k-points): 26 s on 16 vCPUs (AMD EPYC)."]}}